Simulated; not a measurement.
{"formula": "Sr2TiO4", "space_group": "I4/mmm", "property": "relaxed structure and ground state", "method": {"name": "PBE", "program": "dft", "in_general": "The crystal is relaxed with density functional theory in a plane-wave PAW code, using PBE, a GGA functional, with spin. DFT starts from a learned potential's guess (PET-MAD or PET-OMat) where that lies near the starting structure, and from the starting structure too where the guess goes far. A few collinear magnetic orders are tried wherever a moment survives, and the relaxation keeps the starting symmetry unless such an order lowers it. All this is at 0 K, for perfectly ordered crystals, without zero-point energy, spin–orbit coupling, a Hubbard U or long-range dispersion forces."}, "structure": {"cell": {"a": 3.92, "c": 12.653}, "sites": [["Sr", "4e", 0, 0, 0.3547], ["Ti", "2a", 0, 0, 0], ["O", "4c", 0, 0.5, 0], ["O", "4e", 0, 0, 0.1582]], "relaxed_in": "PBE", "starting_structure": "a measured one from the Crystallography Open Database", "before_relaxation": {"space_group": "I4/mmm", "cell": {"a": 3.884, "c": 12.6}, "sites": [["Sr", "4e", 0, 0, 0.355], ["Ti", "2a", 0, 0, 0], ["O", "4c", 0, 0.5, 0], ["O", "4e", 0, 0, 0.152]]}}, "values": {"volume_Å3_per_atom": 13.88, "density_g_per_cm3": 4.91, "formation_energy_eV_per_atom": -3.046, "band_gap_eV": 1.99, "least_direct_gap_eV": 2.16, "magnetic_order": "none"}, "measured": ["Measured at an unlisted temperature: a = 3.884 Å and c = 12.600 Å (Miwa et al., Journal of the European Ceramic Society, 2007; COD 1517788). The relaxed volume is 2.3% larger. In the measured cell, the relaxed fractional coordinates put every atom within 0.08 Å of its measured place."], "notes_on_the_results": {"notes": ["Relaxed Sr₂TiO₄: space group I4/mmm, 7 atoms in the primitive cell, 13.88 Å³ per atom, 4.91 g/cm³", "Neighbours: Sr has 9 O (1 at 2.49, 4 at 2.69 and 4 at 2.78 Å). Ti has 6 O (4 at 1.96 and 2 at 2.00 Å) [TiO₆ octahedron]. O1 has 2 Ti at 1.96 Å (180° apart) and 4 Sr at 2.69 Å. O2 has 1 Ti at 2.00 Å and 5 Sr (1 at 2.49 and 4 at 2.78 Å). The shortest Sr–Ti distance is 3.33 Å, Sr–Sr 3.68 Å and Ti–Ti 3.92 Å.", "Formation energy: −3.046 eV per atom, from fcc Sr (space group Fm-3m), hcp Ti (space group P6_3/mmc) and O₂ molecules.", "Magnetism: no moments survive from a start with parallel spins.", "Band gap (PBE): 1.99 eV, indirect, from the zone-boundary point k = (0.5, 0.5, 0) to Γ. The least direct gap is 2.16 eV, at Γ. Here k is in the reciprocal axes of the conventional cell."]}, "run_times": {"this_calculation": ["PBE single point, 2 runs (7 atoms): 2 s (400 k-points) and 4 s (100 k-points, spin-polarised) on 4 vCPUs (Intel Xeon).", "PBE relaxation (7 atoms, 100 k-points, 6 steps): 7 s on 4 vCPUs (Intel Xeon).", "PBE single point with band energies, 2 runs (7 atoms, 100 k-points): 2 s (bands at 14 k-points) and 3 s (bands at 60 k-points) on 4 vCPUs (Intel Xeon).", "Together these used 72 vCPU-seconds."]}}